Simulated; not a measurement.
{"formula": "Ce3AgGeS7", "space_group": "P6_3", "property": "electric field gradients and quadrupole couplings", "method": {"name": "r²SCAN", "program": "dft", "known_error": "In our tests on 74 crystals, none a known magnet or with a U, 83 quadrupole couplings lay typically 10% from the measured ones, but small ones can be far off, and in four salts with nearly degenerate d orbitals Fe's Mössbauer splittings were mostly 1.6 to 3 times too large."}, "notes": ["The gradients are for atoms at rest. Vzz is the tensor's principal value of largest size. A coupling is the size of eQVzz/h, for the isotope's tabulated quadrupole moment Q (Stone, IAEA, INDC(NDS)-0833, 2021). A site's number counts its element's sites in the structure's order.", "Spin–orbit coupling is left out, which can move the gradients at and beside Ce. In our tests it moved some heavy elements' by next to nothing, and Bi's in Bi₂Se₃ by over half.", "The gradients are those of the magnetic state, whose order, uneven filling of the orbitals or slight distortion can give a site a gradient or an asymmetry that the structure's symmetry forbids. Where it makes a site's atoms differ, the largest is given. An NQR line leaves out the hyperfine field of that order, which would split it.", "The remaining notes are on the crystal's structure and ground state.", "r²SCAN leaves the 4f electron of trivalent Ce at the Fermi level, which can make an insulator a metal. A partly filled 4f shell has several states in r²SCAN, and a calculation can end in one that is up to 0.1 eV per atom above the lowest.", "r²SCAN can choose the wrong magnetic order, or give one to a crystal that really has none."], "caution": "Some of these results are doubtful; see the notes after them.", "structure": {"cell": {"a": 10.391, "c": 5.852}, "sites": [["Ag", "2a", 0, 0, 0], ["Ce", "6c", 0.1265, 0.3595, 0.4456], ["Ge", "2b", "1/3", "2/3", 0.8602], ["S", "2b", "1/3", "2/3", 0.2341], ["S", "6c", 0.0935, 0.2665, 0.9643], ["S", "6c", 0.1089, 0.587, 0.7086]], "relaxed_in": "r²SCAN", "starting_structure": "a calculated one from the Materials Project"}, "values": {"sites": {"Ag": {"Vzz_1e21_V_per_m2": 16.0, "asymmetry": 0.0}, "Ce": {"Vzz_1e21_V_per_m2": null}, "Ge": {"Vzz_1e21_V_per_m2": -2.24, "asymmetry": 0.0, "isotope": "73Ge", "quadrupole_coupling_size_MHz": 10.6, "highest_NQR_line_MHz": 1.77}, "S1": {"Vzz_1e21_V_per_m2": 13.7, "asymmetry": 0.0, "Vzz_axis": "along c (towards a neighbouring Ge)", "isotope": "33S", "quadrupole_coupling_size_MHz": 23.0, "highest_NQR_line_MHz": 11.5}, "S2": {"Vzz_1e21_V_per_m2": 3.91, "asymmetry": 0.48, "Vzz_axis": "towards a neighbouring Ag", "isotope": "33S", "quadrupole_coupling_size_MHz": 6.56, "highest_NQR_line_MHz": 3.4}, "S3": {"Vzz_1e21_V_per_m2": 13.6, "asymmetry": 0.06, "Vzz_axis": "towards a neighbouring Ge", "isotope": "33S", "quadrupole_coupling_size_MHz": 22.8, "highest_NQR_line_MHz": 11.4}}}, "ground_state": {"method": "r²SCAN", "program": "dft", "energy_above_hull_meV_per_atom": 0, "magnetic_order": "ferromagnetic", "kind_of_order_is_decided_in_this_method": false}, "notes_on_the_results": {"notes": ["In 10²¹ V/m², Vzz comes out as −6.22 (asymmetry 0.95) at Ce. That isn't given as a value, since the f shell may be partly filled, and this calculation can't be relied on for which of its orbitals are filled.", "By Löwdin's projections, S1's p orbital along the axis of Vzz holds 1.30 electrons, and the two across it 1.68 each on average; S2's p orbital along the axis of Vzz holds 1.58 electrons, and the two across it 1.60 each on average; S3's p orbital along the axis of Vzz holds 1.32 electrons, and the two across it 1.65 each on average. These counts move charge from anions to cations, so they compare only between sites with like neighbours, and to about 0.03 electron. In our tests such counts followed large changes of a gradient, but not always those of about 10%.", "Where the asymmetry is near 1, Vzz's sign and axis say little.", "The remaining notes are on the crystal's structure and ground state.", "The magnetic order is undecided, since the lowest states are too close to rank with confidence.", "Beside the open 4f shell of trivalent Ce, the gap in r²SCAN usually opens at the 4f levels, and one of this size was typically a third of HSE06's in our tests."]}, "run_times": {"this_property": ["r²SCAN single point with electric field gradients (24 atoms, 112 k-points, spin-polarised): 12 min on 16 vCPUs (AMD EPYC).", "r²SCAN single point (24 atoms, 112 k-points, spin-polarised): 14 min on 16 vCPUs (AMD EPYC).", "Together these used 7.0 vCPU-hours."]}}